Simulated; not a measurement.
{"formula": "Ba2LaAg5S6", "space_group": "C2/m", "property": "point defect", "of": {"defect": "Mg on La's site"}, "method": {"name": "HSE06 supercell at one k-point, with the atoms held where r²SCAN left them after a search in PBEsol, and corrected for its size", "program": "VASP 6.6.1, with our DFT code for the band gap and the permittivities, and pydefect 0.10.1 for the correction"}, "notes": ["Charges from +1 to −1 were calculated, in a supercell of 56 atoms whose images lie 9.5 Å apart. There, at one mean-value k-point, away from Γ, VASP relaxed ten defect structures with PBEsol, and then, with r²SCAN, the best at each charge that the defect held. A relaxation stops, often at its first step in the second functional, once it is predicted to gain under 4 meV more in the first or 8 meV in the second, and that gain is counted. One that runs out of steps may have up to 50 meV left. The size correction (after Kumagai and Oba) uses a static permittivity of 13.2 to 14.9 by axis.", "This Mg has no valence electron left to give once the defect's charge is −1, so at +1 the further holes are on the host's atoms. Only the nearest neighbours are listed, so longer bonds may be left out.", "The remaining notes are on the crystal's structure and ground state.", "r²SCAN puts Cu's and Ag's filled d levels too high, so such a compound's gap is typically 0.6 to 1.1 eV too narrow, and can close."], "caution": "Some of these results are doubtful; see the notes after them.", "structure": {"cell": {"a": 14.033, "b": 4.266, "c": 11.261, "beta": 94.75}, "sites": [["Ag", "2a", 0, 0, 0], ["Ag", "4i", 0.0195, 0, 0.2533], ["Ag", "4i", 0.3563, 0, 0.0358], ["Ba", "4i", 0.251, 0, 0.709], ["La", "2d", 0, 0.5, 0.5], ["S", "4i", 0.1322, 0, 0.4477], ["S", "4i", 0.1581, 0, 0.0996], ["S", "4i", 0.414, 0, 0.2574]], "relaxed_in": "r²SCAN", "starting_structure": "a measured one from the Crystallography Open Database"}, "values": {"host_band_gap_eV": 2.25, "stable_charges": [1, -1], "transition_levels": [{"charges": "+1/-1", "above_valence_band_eV": 0.28, "below_conduction_band_eV": 1.97}]}, "ground_state": {"method": "r²SCAN", "program": "our DFT code", "energy_above_hull_meV_per_atom": 0, "magnetic_order": "none"}, "notes_on_the_results": {"notes": ["VASP then ran HSE06 on two of the defect's structures and on the perfect cell, with the atoms held. Those are the states that were stable in r²SCAN or might become so, and the hybrid hasn't tested any other charge. The valence-band top is the perfect cell's highest level, moved by r²SCAN's step from its k-point to the true top, and the gap of 2.3 eV is HSE06's by our DFT code.", "As the Fermi level rises through the gap, the defect's charge goes from +1 to −1. (+1/−1) lies 0.28 eV above the valence-band top and 1.97 eV below the conduction-band bottom. It takes more than one electron at once (negative U), and there the charge 0 lies 0.22 eV higher by a hydrogen-like estimate.", "Counting from the valence-band top, the study from r²SCAN's energies, in the same gap, has (+1/−1) at 0.13 eV.", "At a charge of −1, it has 6 S at 2.74 to 2.78 Å, where La had 6 S at 2.89 to 2.92 Å. At a charge of +1, it has 5 S at 2.47 to 3.09 Å, where La had 6 S at 2.89 to 2.92 Å (of which 1 S is now 3.71 Å away), and lies 0.7 Å off the site, and one S atom has moved 1.5 Å towards the defect's site, and two S have formed a bond of 2.13 Å.", "Much of the conduction-band bottom lies on La, whose 4f levels r²SCAN misplaces, so the defect's levels are less sure than usual."], "on_the_method": {"known_error": "Only two deep acceptors' levels were checked, which were 0.06 and 0.13 eV deeper than measured."}}, "run_times": {"this_property": ["Our DFT code, r²SCAN single point (14 atoms, 36 k-points): 9 s on 4 vCPUs (AMD EPYC 9R45).", "Our DFT code, HSE06 single point with band energies (14 atoms, 36 k-points, bands at 2 k-points): 2.4 min on 16 vCPUs (AMD EPYC).", "Our DFT code, r²SCAN single point with band energies (14 atoms, 60 k-points, bands at 4 k-points): 10 s on 4 vCPUs (AMD EPYC).", "Our DFT code, r²SCAN DFPT Γ-point phonons, permittivity and Born charges with their ground state (14 atoms, 60 k-points, further k-points of its own for the field's response): 69 s on 16 vCPUs (AMD EPYC).", "pydefect, finite-size charge corrections, 15 runs: 2 to 3 s each on 4 vCPUs, summing to 34 s.", "Its runs, timed or not, include those on the perfect crystal, and the semilocal search for the defect's structures."]}}